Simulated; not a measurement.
{"formula": "AgPd2F6", "space_group": "P4_2/mnm", "property": "electric field gradients and quadrupole couplings", "method": {"name": "r²SCAN", "program": "dft", "known_error": "In our tests on 74 crystals, none a known magnet or with a U, 83 quadrupole couplings lay typically 10% from the measured ones, but small ones can be far off, and in four salts with nearly degenerate d orbitals Fe's Mössbauer splittings were mostly 1.6 to 3 times too large."}, "notes": ["The gradients are for atoms at rest. Vzz is the tensor's principal value of largest size. A site's number counts its element's sites in the structure's order.", "The remaining notes are on the crystal's structure and ground state.", "r²SCAN can choose the wrong magnetic order, or give one to a crystal that really has none."], "caution": "The crystal's structure or ground state is in some doubt; see the notes after the results.", "values": {"sites": {"Ag": {"Vzz_1e21_V_per_m2": 1.2, "asymmetry": 0.27, "Vzz_axis": "along c"}, "Pd": {"Vzz_1e21_V_per_m2": null}, "F1": {"Vzz_1e21_V_per_m2": -12.0, "asymmetry": 0.62}, "F2": {"Vzz_1e21_V_per_m2": 18.0, "asymmetry": 0.49}}}, "structure": {"cell": {"a": 4.992, "c": 10.284}, "sites": [["Ag", "2a", 0, 0, 0], ["Pd", "4e", 0, 0, 0.3314], ["F", "4f", 0.3199, 0.3199, 0], ["F", "8j", 0.2903, 0.2903, 0.3218]], "relaxed_in": "r²SCAN", "starting_structure": "a calculated one from the Alexandria database"}, "ground_state": {"method": "r²SCAN", "program": "dft", "energy_above_hull_meV_per_atom": 42, "magnetic_order": "antiferromagnetic"}, "notes_on_the_results": {"notes": ["In 10²¹ V/m², Vzz comes out as +11.6 (asymmetry 0.53) at Pd. That isn't given as a value, since it's what is left of large parts that cancel, on which our codes have disagreed.", "By Löwdin's projections, Ag's d orbitals hold 9.78 electrons, and dxy + dx²−y² − (dxz + dyz)/2 − dz² is +0.01, with z along the axis of Vzz. These counts move charge from anions to cations, so they compare only between sites with like neighbours, and to about 0.03 electron. A positive imbalance makes Vzz more positive, but uneven p orbitals, which aren't counted, often outweigh it.", "The gradients are those of the magnetic state, whose order, uneven filling of the orbitals or slight distortion can give a site a gradient or an asymmetry that the structure's symmetry forbids. Where it makes a site's atoms differ, the largest is given. Vzz runs from −6.0 to +11.6 at Pd and from +14.9 to +18.0 at F2.", "The remaining notes are on the crystal's structure and ground state.", "In its magnetic order, a distortion shifts atoms by up to 0.07 Å, which is averaged out in the structure that is given.", "Without a U, the gap in r²SCAN of a compound with moments on an open d shell can be several times too narrow."]}, "run_times": {"this_property": ["r²SCAN single point with electric field gradients (36 atoms, 256 k-points, spin-polarised): 2.9 min on 16 vCPUs (AMD EPYC).", "r²SCAN single point (36 atoms, 256 k-points, spin-polarised): 3.9 min on 16 vCPUs (AMD EPYC).", "Together these used 1.8 vCPU-hours."]}}